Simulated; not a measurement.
{"formula": "Ti2MnPtC", "space_group": "P4/mmm", "property": "plasma frequency and Fermi velocity", "method": {"name": "r²SCAN", "program": "The DFT code and BoltzTraP2 26.3.1", "known_error": "In our tests on 28 metals, its plasma frequencies missed the measured ones by 13% in the median and were mostly too high, most of all in the magnets Fe and FeSn, at 1.7 and 2.6 times the measured."}, "notes": ["BoltzTraP2 interpolated the bands from 2448 irreducible k-points. The sums over the Fermi surface are at 300 K, without spin–orbit coupling. The plasma frequency is Drude's, unscreened. All electrons are taken to have one mean free path λ, which isn't calculated. Correlations that make electrons heavier are left out.", "These are the figures of the magnetic order that is given, and can change much with that order.", "The remaining notes are on the crystal's structure and ground state.", "r²SCAN can give a metal moments that are too large, or that the real one lacks, and can choose the wrong order."], "values": {"plasma_frequency_eV": 3.32, "rms_fermi_velocity_1e5_m_per_s": 2.63, "resistivity_times_mean_free_path_1e-16_ohm_m2": 14.2, "lowest_plasma_frequency_eV": 1.66, "highest_plasma_frequency_eV": 3.89, "resistivity_times_mean_free_path_along_best_axis_1e-16_ohm_m2": 10.7, "resistivity_times_mean_free_path_along_worst_axis_1e-16_ohm_m2": 39.6}, "structure": {"cell": {"a": 4.167, "c": 3.882}, "sites": [["Ti", "2e", 0, 0.5, 0.5], ["Mn", "1a", 0, 0, 0], ["Pt", "1c", 0.5, 0.5, 0], ["C", "1b", 0, 0, 0.5]], "relaxed_in": "r²SCAN", "starting_structure": "a calculated one from the Alexandria database"}, "ground_state": {"method": "r²SCAN", "program": "dft", "energy_above_hull_meV_per_atom": 132, "magnetic_order": "antiferromagnetic"}, "notes_on_the_results": {"notes": ["The plasma frequency is 3.89 eV in the ab plane and 1.66 along c, with a root mean square of 3.32. On their own k-mesh, these sums have 0.82 states per eV and atom at the Fermi level.", "The resistivity times λ is 10.7 × 10⁻¹⁶ Ω m² in the ab plane and 39.6 along c, with a harmonic mean of 14.2."]}, "run_times": {"this_property": ["r²SCAN single point with band energies, 13 runs (10 atoms, 648 k-points, spin-polarised): from 17 s (bands at 369 k-points) to 56 s (bands at 612 k-points) on 16 vCPUs, summing to 7.2 min.", "BoltzTraP2, band interpolation and Boltzmann transport, 5 runs (10 atoms, 12 bands): from 4 s (65 irreducible k-points) to 53 s (2,448 irreducible k-points) on 4 vCPUs (AMD EPYC), summing to 77 s.", "Together these used 2.0 vCPU-hours."]}}